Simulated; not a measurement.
{"formula": "La6P2TeSe3", "space_group": "C2/m", "property": "relaxed structure and formation energy", "method": {"name": "r²SCAN+rVV10", "program": "dft"}, "notes": ["A learned potential took the relaxation's first steps, and DFT finished it. No distortion of lower symmetry was looked for, except any that an order of spins or orbitals brings, so the crystal may be unstable against one.", "The values with spin–orbit coupling rest on a further run, with no atom moved. All the others leave it out.", "The hull is built from a list of measured and predicted phases of these elements, in the same method. Most of those were relaxed by a learned potential and then loosely by DFT, which in a few left the potential's cell as it was.", "The states at the Fermi level are averaged over about 0.1 eV.", "A label such as La1 counts that element's sites, in the structure's order.", "Our list of phases has no other structure of this formula, so none was compared."], "structure": {"cell": {"a": 18.883, "b": 4.324, "c": 8.714, "beta": 103.06}, "sites": [["La", "4i", 0.1712, 0, 0.5747], ["La", "4i", 0.1735, 0, 0.1036], ["La", "4i", 0.4927, 0, 0.7318], ["P", "4i", 0.3323, 0, 0.6653], ["Te", "2a", 0, 0, 0], ["Se", "2c", 0, 0, 0.5], ["Se", "4i", 0.3376, 0, 0.1656]], "relaxed_in": "r²SCAN+rVV10", "before_relaxation": {"source": "a calculated one from the Alexandria database", "space_group": "C2/m", "cell": {"a": 18.937, "b": 4.326, "c": 8.757, "beta": 103.05}, "sites": [["La", "4i", 0.1714, 0, 0.574], ["La", "4i", 0.1737, 0, 0.1044], ["La", "4i", 0.4922, 0, 0.7313], ["P", "4i", 0.3321, 0, 0.6653], ["Te", "2a", 0, 0, 0], ["Se", "2c", 0, 0, 0.5], ["Se", "4i", 0.3376, 0, 0.1659]]}}, "values": {"formation_energy_eV_per_atom": -2.093, "energy_above_hull_meV_per_atom": 21, "cohesive_energy_eV_per_atom": 5.68, "band_gap_eV": 0.0, "states_at_fermi_level_per_eV_per_atom": 0.39, "unenhanced_sommerfeld_coefficient_mJ_per_K2_per_mol_of_atoms": 0.91, "density_g_per_cm3": 6.04, "volume_Å3_per_atom": 28.88, "magnetic_order": "none", "formation_energy_with_spin_orbit_eV_per_atom": -2.092, "band_gap_with_spin_orbit_eV": 0.0, "states_at_fermi_level_with_spin_orbit_per_eV_per_atom": 0.39, "dimensions_of_bonding": 3, "is_polar": false, "nearest_neighbours_Å": {"La–P": 2.95, "La–Se": 2.98, "La–Te": 3.16}, "neighbours": {"La1": "3 P (1 at 2.97 and 2 at 3.00 Å) and 3 Se (1 at 3.15 and 2 at 3.16 Å) [LaP₃Se₃ octahedron, angles 86 to 93°]", "La2": "2 P at 2.97 Å, 3 Se (1 at 3.02 and 2 at 3.16 Å) and 1 Te at 3.20 Å [LaP₂Se₃Te octahedron, angles 84 to 94°]", "La3": "1 P at 2.95 Å, 3 Se (2 at 2.98 and 1 at 3.13 Å) and 2 Te at 3.16 Å [LaPSe₃Te₂ octahedron, angles 85 to 94°]", "P": "6 La (1 at 2.95, 3 at 2.97 and 2 at 3.00 Å)", "Te": "6 La (4 at 3.16 and 2 at 3.20 Å)", "Se1": "6 La (4 at 2.98 and 2 at 3.15 Å)", "Se2": "6 La (1 at 3.02, 1 at 3.13 and 4 at 3.16 Å)"}, "lowest_mixture_of_other_formulas": [{"formula": "La3PSe2", "space_group": "C2/m", "share_of_atoms": 0.75, "formation_energy_eV_per_atom": -2.187, "structure_is_by_analogy": true}, {"formula": "La2PTe", "space_group": "R-3m", "share_of_atoms": 0.125, "formation_energy_eV_per_atom": -1.913, "structure_is_from": "Alexandria"}, {"formula": "La6PTe5", "space_group": "C2/m", "share_of_atoms": 0.125, "formation_energy_eV_per_atom": -1.871, "structure_is_from": "Alexandria"}], "energy_above_that_mixture_meV_per_atom": 21}, "notes_on_the_results": {"notes": ["Through its 3 P and 3 Se, La1 shares edges with 12 La, and corners with 6 La (La–P/Se–La 173 to 180°). Through its 2 P, 1 Te and 3 Se, La2 shares edges with 12 La, and corners with 6 La (La–P/Se/Te–La 173 to 180°). Through its 1 P, 2 Te and 3 Se, La3 shares edges with 12 La, and corners with 6 La (La–P/Se/Te–La 174 to 180°).", "The formation energy is relative to double hcp La, black P (measured enthalpies usually start from red P or else from white P, which lies higher), trigonal Te and trigonal Se.", "No lower state came from starting with parallel spins."], "on_the_method": {"known_error": "On compounds with a large volume per atom in our tests, it missed measured formation enthalpies by 0.06 eV per atom and volumes by 1.7% on average. Its competing phases and elements may have used any of our builds. Put on one zero, their energies agreed within 0.13 meV per atom in nine of ten, but about one magnetic run in fifty ended in another state."}}, "run_times": {"relaxation_and_ground_state": ["The learned potential PET-MAD, first guess at the structure, which DFT may not use (12 atoms): 17 s on 4 vCPUs (AMD EPYC).", "r²SCAN+rVV10 single point (12 atoms, 36 k-points, spin-polarised): 24 s on 4 vCPUs (AMD EPYC).", "r²SCAN+rVV10 single point, 4 runs (12 atoms): from 8 s (96 k-points, light settings) to 19 s (288 k-points) on 16 vCPUs (AMD EPYC), summing to 52 s.", "r²SCAN+rVV10 relaxation (12 atoms, 135 k-points, 4 steps): 20 s on 16 vCPUs (AMD EPYC).", "r²SCAN+rVV10 single point with band energies (12 atoms, 162 k-points, bands at 204 k-points): 22 s on 16 vCPUs (AMD EPYC).", "r²SCAN+rVV10 single point with density of states (12 atoms, 64 k-points, 512-point k-mesh for the density of states): 15 s on 16 vCPUs (AMD EPYC).", "r²SCAN+rVV10+SOC single point with density of states (12 atoms, 64 k-points, 512-point k-mesh for the density of states): 78 s on 16 vCPUs (AMD EPYC).", "Together these used 53 vCPU-minutes."]}}